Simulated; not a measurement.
{"formula": "ZnP2", "space_group": "P4_32_12", "property": "point defect", "of": {"defect": "C on P's site", "site": ["P", "8b", 0.0087, 0.0178, 0.374]}, "method": {"name": "HSE06 supercell at one k-point, with the atoms held where r²SCAN left them after a search in PBEsol, and corrected for its size", "program": "VASP 6.6.1, with our DFT code for the band gap and the permittivities, and pydefect 0.10.1 for the correction", "known_error": "Only two deep acceptors' levels were checked, which were 0.06 and 0.13 eV deeper than measured."}, "notes": ["Only the nearest neighbours are listed, so longer bonds may be left out.", "The remaining notes are on the crystal's structure and ground state.", "The gap in r²SCAN is typically 20 to 30% too narrow, by our tests."], "structure": {"cell": {"a": 5.059, "c": 18.432}, "sites": [["Zn", "8b", 0.1374, 0.3457, 0.1991], ["P", "8b", 0.0087, 0.0178, 0.374], ["P", "8b", 0.1808, 0.6967, 0.441]], "relaxed_in": "r²SCAN", "starting_structure": "a measured one from the Crystallography Open Database"}, "values": {"host_band_gap_eV": 2.15, "stable_charges": [0, -1], "transition_levels": [{"charges": "0/-1", "above_valence_band_eV": 0.45, "below_conduction_band_eV": 1.7}]}, "ground_state": {"method": "r²SCAN", "program": "our DFT code", "energy_above_hull_meV_per_atom": 0, "magnetic_order": "none"}, "notes_on_the_results": {"notes": ["Charges from +1 to −1 were calculated, in a supercell of 96 atoms whose images lie 10.1 Å apart. There, at one mean-value k-point, away from Γ, VASP relaxed ten defect structures with PBEsol, and then, with r²SCAN, the best at each charge that the defect held. A relaxation stops, often at its first step in the second functional, once it is predicted to gain under 4 meV more in the first or 8 meV in the second, and that gain is counted. One that runs out of steps may have up to 50 meV left. The size correction (after Kumagai and Oba) uses a static permittivity of 9.5 to 10.2 by axis. Of two sites it is on the one that is lowest at a charge of −1, by 0.10 eV in PBEsol. Its other charges were started only there, and on another site its levels may differ.", "VASP then ran HSE06 on three of the defect's structures and on the perfect cell, with the atoms held. Those are the states that were stable in r²SCAN or might become so, and the hybrid hasn't tested any other charge. The valence-band top is the perfect cell's highest level, moved by r²SCAN's step from its k-point to the true top, and the gap of 2.1 eV is HSE06's by our DFT code.", "As the Fermi level rises through the gap, the defect's charge goes from 0 to −1. (0/−1) lies 0.45 eV above the valence-band top and 1.70 eV below the conduction-band bottom. No positive state was found to be stable in the gap (though the crossing (+1/0) lies only 0.23 eV inside the valence band).", "Counting from the valence-band top, the study from r²SCAN's energies, in the same gap, has (0/−1) at 0.54 eV.", "At a charge of −1, it has 2 P at 1.82 to 1.85 Å and 2 Zn at 2.09 Å, where P had 2 P at 2.17 to 2.22 Å and 2 Zn at 2.38 Å. At a charge of 0, with one unpaired electron and 45% of the atoms' spin on one C and one P, it has 2 P at 1.82 Å and 2 Zn at 2.12 to 2.18 Å, where P had 2 P at 2.17 to 2.22 Å and 2 Zn at 2.38 Å."]}, "run_times": {"this_property": ["Our DFT code, r²SCAN single point (24 atoms, 32 k-points): 16 s on 4 vCPUs (AMD EPYC).", "Our DFT code, HSE06 single point with band energies (24 atoms, 36 k-points, bands at 1 k-point): 2.8 min on 16 vCPUs (AMD EPYC).", "Our DFT code, r²SCAN single point with band energies (24 atoms, 36 k-points, bands at 4 k-points): 17 s on 4 vCPUs (AMD EPYC).", "Our DFT code, r²SCAN DFPT Γ-point phonons, permittivity and Born charges with their ground state (24 atoms, 32 k-points, further k-points of its own for the field's response): 2.4 min on 16 vCPUs (AMD EPYC).", "pydefect, finite-size charge corrections, 11 runs: 2 to 3 s each on 4 vCPUs, summing to 30 s.", "Its runs, timed or not, include those on the perfect crystal, and the semilocal search for the defect's structures."]}}